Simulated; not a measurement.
{"molecule": "Ru(CO)4(PH3)", "what": "How tetracarbonyl(phosphine)ruthenium ionises, takes up an electron and breaks into ions, in the gas", "formula": "C4H3O4PRu", "ligands": {"CO": "carbonyl", "PH3": "phosphine"}, "about": "Each species is calculated as one molecule in vacuum, in its lowest form found. Molecules are chosen to fill series, and some have never been made.", "series": ["The ions of M(CO)4(PH3), in the gas", "The ions of Ru(CO)4L (L neutral), in the gas", "The ions of Ru(CO)ₙ(PH3), in the gas", "Ions by the loss of CO from M(CO)4(PH3), in the gas", "Ions by the loss of CO from Ru(CO)4L (L neutral), in the gas", "Ions by the loss of CO from Ru(CO)ₙ(PH3), in the gas", "Ions by the loss of PH3 from M(CO)4(PH3), in the gas", "Ions by the loss of L from Ru(CO)4L (L neutral), in the gas", "Ions by the loss of PH3 from Ru(CO)ₙ(PH3), in the gas"], "method": {"program": "PySCF 2.15.1, with density fitting. Our own code converges most of its orbitals, by direct minimisation, moves the atoms, and does some of its sums in a faster order.", "structures": "Relaxed in ωB97X-D3(BJ) and def2-TZVP (def2-SVP on C and H past 12 atoms), with core potentials beyond Kr, and with diffuse s and p functions for an anion. Differences of its forces gave the harmonic vibrations. Hirshfeld's charges and spins rest on spherical, spin-restricted Hartree–Fock atoms in their ground configurations, with fractional fillings.", "search": "A neutral's shapes, conformers and spins were searched with the learned potential OrbMol-v2, and then with DFT. Each ion was relaxed in its likely spins, first in def2-SVP, from the neutral's structure, from forms that the potential proposed and, with up to 8 atoms, from stretched and bent ones. It's the lowest form that any start reached, even if its bonds changed. Other isomers weren't searched for, and may lie lower. A second search for Ru(CO)4(PH3)⁻ started with a neutral ligand pulled off.", "energies": "Differences of single points on those structures, with all electrons and scalar relativity (X2C), in x2c-TZVPPall with diffuse s, p and d functions (on H, x2c-TZVPall with a diffuse s). Each electronic state is the lowest found in ωB97X-D3(BJ), and the other methods start from it. Open shells are unrestricted, and so is a singlet where that was found to lower it. The main method is ωB97M-V, whose VV10 term is added after convergence, and B2GP-PLYP is a double hybrid. Each species has the spin that is lowest in ωB97M-V, unless all three other functionals put another lower. PBE0, and r²SCAN more so, tend to spread a hole or an extra electron too widely, which makes such ions too stable. An anion counts only if it holds its electron, in ωB97M-V and at its own structure, since the energy of one that doesn't depends on the basis.", "shared_terms": "Every method's value includes the same spin–orbit shift, from two-component X2C with Boettger's screening, in a split-valence basis, with 30% exact and 70% non-collinear Slater exchange, whose spin part is scaled where a transition metal's spin would otherwise change. In tests that scaling itself lowered a state by up to 0.14 eV (2% of an ionisation energy), and which states had it isn't recorded. The shift can also miss much of a degenerate level's lowering, which matters most in small radicals of heavy metals. Adiabatic values and thresholds are for 0 K, with the same unscaled zero-point energies. Vertical ones have none. An affinity is positive where the anion lies below the neutral.", "neutrals_whose_search_was_refined_in_PBE0-D3(BJ)_in_dft": ["Ru(CO)4(PH3)", "Ru(CO)3(PH3)", "CO", "Ru(CO)4", "PH3"]}, "checks_against_measurements": ["On 24 measured vertical ionisation energies of transition metals' compounds (d⁰ and d¹⁰ halides and oxides, metallocenes and two carbonyls), ωB97M-V is off by a mean of 0.22 eV (2.3%), which passes the limit of 5% that was set beforehand, as do its trends. It had no case like this one, so this counts as unchecked.", "On 23 measured adiabatic ionisation energies of transition metals' compounds (small oxides, carbonyls, Cp compounds and three monofluorides), ωB97M-V is off by a mean of 0.22 eV (2.9%), which passes the limit of 5% that was set beforehand, as do its trends. It had no case like this one, so this counts as unchecked.", "On 36 measured adiabatic electron affinities of transition metals' compounds (mostly oxides and carbonyls, with only two halides), ωB97M-V is off by a mean of 0.20 eV (9.8%), which passes the limit of 12% that was set beforehand, as do its trends. It had no case like this one, so this counts as unchecked.", "On 14 measured vertical detachment energies (two thirds of them of metal halides' closed-shell anions), ωB97M-V is off by a mean of 0.13 eV (2.7%), but that is too few to judge. It gave no value for 1 more. Its mean signed error is -2.0%, and its largest is 0.22 eV. Its differences between related molecules are 17% off, and 5 of the 5 that are clearly not zero have the right sign. The other methods' mean errors are PBE0-D3(BJ) 11.1% on 14, r²SCAN-D4 15.0% on 14, B2GP-PLYP-D3(BJ) 5.4% on 14, CCSD(T) 1.2% on 14.", "On 16 measured thresholds of dissociative ionisation (of halomethanes, three hydrides and three carbonyls), ωB97M-V is off by a mean of 0.25 eV (2.1%), which passes the limit of 3% that was set beforehand, as do its trends. It had no case like this one, so this counts as unchecked.", "Vertical affinities and the other thresholds have no check of their own."], "check_of_the_search": "120 of these molecules, of up to 25 atoms, were drawn at random and calculated again from other starts, with twice the search. Of 63 main-group ones, 59 kept their ionisation energies and adiabatic affinity within 0.05 eV (about 0.5% of an ionisation energy), and in 1 a value changed by over 0.2 eV or only one search found the ion. Of 57 with a transition metal, 54 kept their ionisation energies and adiabatic affinity within 0.05 eV (about 0.5% of an ionisation energy), and in none a value changed by over 0.2 eV or only one search found the ion.", "check_in_a_second_code": "Psi4 1.11 repeated ωB97M-V's single points for 56 small molecules drawn at random, from its own first guess and with no search for the electronic state. Of 99 adiabatic ionisation energies and affinities, 88 agree within 0.02 eV (about 0.2% of an ionisation energy, or 1% of an affinity), and 9 differ by over 0.1 eV. In 8 of those Psi4's total energies are the higher, as they would be if it stopped in a higher state. The median difference is 0.3 meV. ", "doubts": ["Some of these results are doubtful; see the notes after them."], "ionisation": {"vertical_ionisation_energy": {"eV": {"ωB97M-V": 7.85, "PBE0-D3(BJ)": 7.95, "r²SCAN-D4": 8.0, "B2GP-PLYP-D3(BJ)": 8.17}, "agreement": "They agree on its sign, and span 0.32 eV (4% of ωB97M-V's).", "of_which_eV": {"spin–orbit": -0.01}}, "adiabatic_ionisation_energy": {"eV": {"ωB97M-V": 6.9, "PBE0-D3(BJ)": 7.06, "r²SCAN-D4": 7.19, "B2GP-PLYP-D3(BJ)": 7.32}, "agreement": "They agree on its sign, and span 0.42 eV (6% of ωB97M-V's).", "of_which_eV": {"zero-point": 0.01, "spin–orbit": 0.0}}, "the_ion's_relaxation_from_the_neutral's_structure_in_ωB97M-V_eV": -0.97, "the_orbital_that_is_emptied_in_ωB97M-V": {"percent_on": {"Ru 4d": 47, "C 2p": 19, "O 2p": 15, "P 3p": 9}, "rms_radius_Å": 1.9, "without_that_electron_it_is_a": "doublet"}}, "attachment": {"adiabatic_electron_affinity": {"the_ion_is": "loosely held pieces", "eV": {"ωB97M-V": 0.63, "PBE0-D3(BJ)": 0.81, "r²SCAN-D4": 1.03, "B2GP-PLYP-D3(BJ)": 0.73}, "agreement": "They agree on its sign, and span 0.40 eV (63% of ωB97M-V's).", "of_which_eV": {"zero-point": 0.15, "spin–orbit": 0.0}}, "anion's_vertical_detachment_energy": {"the_ion_is": "loosely held pieces", "eV": {"ωB97M-V": 2.31, "PBE0-D3(BJ)": 2.48, "r²SCAN-D4": 2.56, "B2GP-PLYP-D3(BJ)": 2.51}, "agreement": "They agree on its sign, and span 0.25 eV (11% of ωB97M-V's).", "of_which_eV": {"spin–orbit": 0.0}}, "the_extra_electron's_orbital_in_the_relaxed_anion_in_ωB97M-V": {"percent_on": {"C 2p": 41, "Ru 4d": 19, "O 2p": 18, "C 2s": 8, "beyond the free atoms' filled and partly filled shells": 8}, "rms_radius_Å": 2.2, "without_that_electron_it_is_a": "singlet"}, "notes": ["At the neutral's structure, Ru(CO)4(PH3)⁻ isn't bound in these calculations, so no vertical affinity is given.", "Ru(CO)4(PH3)⁻ has 1 stretched or broken Ru–P bond (4.18 Å). Without the long bond, its pieces are C4O4Ru (Hirshfeld charge -0.94) and PH3 (Hirshfeld charge -0.06).", "A spectrum is unlikely to show the adiabatic value, since that form is so unlike the neutral, and a barrier may lie between them.", "With its dipole of 3.2 D in ωB97M-V, the neutral may hold an electron very weakly at its own structure, farther out than these bases reach."]}, "breaking": {"a_threshold_is": "The least energy that an electron has to bring, for two parts at rest in their lowest forms. An ion can appear later than that, since no barrier or rate of breaking is calculated, and attachment happens only at the molecule's resonances, which aren't calculated either. A negative threshold means that the step gives out energy. To break a bond into neutrals or an ion pair, an electron usually has to excite the molecule first, which can take several eV more than the energy given. Only the breaks that are listed were calculated, and another, such as one within a ligand or the loss of H2 or HX, may need less.", "breaks": [{"parts": [{"species": "Ru(CO)3(PH3)", "name": "tricarbonyl(phosphine)ruthenium", "spins": {"Ru(CO)3(PH3)": "singlet", "Ru(CO)3(PH3)⁺": "doublet", "Ru(CO)3(PH3)⁻": "doublet"}, "in_ωB97M-V_eV": {"adiabatic ionisation energy": 6.65, "adiabatic electron affinity": 1.33}}, {"species": "CO", "name": "carbon monoxide", "spins": {"CO": "singlet", "CO⁺": "doublet"}, "in_ωB97M-V_eV": {"adiabatic ionisation energy": 14.21}, "notes": ["No form of CO⁻ was found that holds its electron and lies less than 1 eV above CO, in ωB97X-D3(BJ) and without zero-point energy."]}], "thresholds": [{"bond dissociation energy at 0 K": "Ru(CO)4(PH3) → Ru(CO)3(PH3) + CO", "eV": {"ωB97M-V": 1.32, "PBE0-D3(BJ)": 1.49, "r²SCAN-D4": 1.54, "B2GP-PLYP-D3(BJ)": 1.44}, "agreement": "They agree on its sign, and span 0.22 eV (17% of ωB97M-V's).", "of_which_eV": {"zero-point": -0.09, "spin–orbit": 0.0}}, {"dissociative ionisation": "e⁻ + Ru(CO)4(PH3) → Ru(CO)3(PH3)⁺ + CO + 2 e⁻", "eV": {"ωB97M-V": 7.97, "PBE0-D3(BJ)": 8.4, "r²SCAN-D4": 8.67, "B2GP-PLYP-D3(BJ)": 8.73}, "agreement": "They agree on its sign, and span 0.76 eV (10% of ωB97M-V's).", "of_which_eV": {"zero-point": -0.09, "spin–orbit": -0.01}, "dissociation_energy_of_Ru(CO)4(PH3)⁺_into_these_in_ωB97M-V_eV": 1.07}, {"dissociative ionisation": "e⁻ + Ru(CO)4(PH3) → Ru(CO)3(PH3) + CO⁺ + 2 e⁻", "eV": {"ωB97M-V": 15.54, "PBE0-D3(BJ)": 15.47, "r²SCAN-D4": 15.37, "B2GP-PLYP-D3(BJ)": 15.47}, "agreement": "They agree on its sign, and span 0.17 eV (1% of ωB97M-V's).", "of_which_eV": {"zero-point": -0.09, "spin–orbit": 0.0}, "dissociation_energy_of_Ru(CO)4(PH3)⁺_into_these_in_ωB97M-V_eV": 8.64}, {"dissociative attachment": "e⁻ + Ru(CO)4(PH3) → Ru(CO)3(PH3)⁻ + CO", "eV": {"ωB97M-V": -0.01, "PBE0-D3(BJ)": 0.02, "r²SCAN-D4": -0.1, "B2GP-PLYP-D3(BJ)": -0.07}, "agreement": "They leave its sign open, as one is within 0.05 eV of zero, and span 0.12 eV.", "of_which_eV": {"zero-point": -0.15, "spin–orbit": 0.0}, "dissociation_energy_of_Ru(CO)4(PH3)⁻_into_these_in_ωB97M-V_eV": 0.62}, {"ion pair": "e⁻ + Ru(CO)4(PH3) → Ru(CO)3(PH3)⁻ + CO⁺ + e⁻", "eV": {"ωB97M-V": 14.21, "PBE0-D3(BJ)": 14.0, "r²SCAN-D4": 13.74, "B2GP-PLYP-D3(BJ)": 13.95}, "agreement": "They agree on its sign, and span 0.47 eV (3% of ωB97M-V's).", "of_which_eV": {"zero-point": -0.15, "spin–orbit": 0.0}}]}, {"parts": [{"species": "Ru(CO)4", "name": "tetracarbonylruthenium", "spins": {"Ru(CO)4": "singlet", "Ru(CO)4⁺": "doublet", "Ru(CO)4⁻": "doublet"}, "in_ωB97M-V_eV": {"adiabatic ionisation energy": 7.14, "adiabatic electron affinity": 1.7}}, {"species": "PH3", "name": "phosphine", "spins": {"PH3": "singlet", "PH3⁺": "doublet"}, "in_ωB97M-V_eV": {"adiabatic ionisation energy": 9.85}, "notes": ["No form of PH3⁻ was found that holds its electron and lies less than 1 eV above PH3, in ωB97X-D3(BJ) and without zero-point energy."]}], "thresholds": [{"bond dissociation energy at 0 K": "Ru(CO)4(PH3) → Ru(CO)4 + PH3", "eV": {"ωB97M-V": 1.2, "PBE0-D3(BJ)": 1.29, "r²SCAN-D4": 1.25, "B2GP-PLYP-D3(BJ)": 1.4}, "agreement": "They agree on its sign, and span 0.20 eV (17% of ωB97M-V's).", "of_which_eV": {"zero-point": -0.12, "spin–orbit": 0.0}}, {"dissociative ionisation": "e⁻ + Ru(CO)4(PH3) → Ru(CO)4⁺ + PH3 + 2 e⁻", "eV": {"ωB97M-V": 8.34, "PBE0-D3(BJ)": 8.77, "r²SCAN-D4": 8.97, "B2GP-PLYP-D3(BJ)": 9.19}, "agreement": "They agree on its sign, and span 0.85 eV (10% of ωB97M-V's).", "of_which_eV": {"zero-point": -0.11, "spin–orbit": 0.0}, "dissociation_energy_of_Ru(CO)4(PH3)⁺_into_these_in_ωB97M-V_eV": 1.44}, {"dissociative ionisation": "e⁻ + Ru(CO)4(PH3) → Ru(CO)4 + PH3⁺ + 2 e⁻", "eV": {"ωB97M-V": 11.04, "PBE0-D3(BJ)": 11.01, "r²SCAN-D4": 10.93, "B2GP-PLYP-D3(BJ)": 11.08}, "agreement": "They agree on its sign, and span 0.15 eV (1% of ωB97M-V's).", "of_which_eV": {"zero-point": -0.13, "spin–orbit": 0.0}, "dissociation_energy_of_Ru(CO)4(PH3)⁺_into_these_in_ωB97M-V_eV": 4.14}, {"dissociative attachment": "e⁻ + Ru(CO)4(PH3) → Ru(CO)4⁻ + PH3", "eV": {"ωB97M-V": -0.5, "PBE0-D3(BJ)": -0.64, "r²SCAN-D4": -0.87, "B2GP-PLYP-D3(BJ)": -0.56}, "agreement": "They agree on its sign, and span 0.37 eV (74% of ωB97M-V's).", "of_which_eV": {"zero-point": -0.16, "spin–orbit": 0.0}, "dissociation_energy_of_Ru(CO)4(PH3)⁻_into_these_in_ωB97M-V_eV": 0.13}, {"ion pair": "e⁻ + Ru(CO)4(PH3) → Ru(CO)4⁻ + PH3⁺ + e⁻", "eV": {"ωB97M-V": 9.35, "PBE0-D3(BJ)": 9.08, "r²SCAN-D4": 8.8, "B2GP-PLYP-D3(BJ)": 9.12}, "agreement": "They agree on its sign, and span 0.55 eV (6% of ωB97M-V's).", "of_which_eV": {"zero-point": -0.17, "spin–orbit": 0.0}}]}], "notes": ["In ωB97M-V the lowest dissociative ionisation here is e⁻ + Ru(CO)4(PH3) → Ru(CO)3(PH3)⁺ + CO + 2 e⁻, at 7.97 eV. It's the lowest in the other methods too.", "In ωB97M-V the lowest dissociative attachment here is e⁻ + Ru(CO)4(PH3) → Ru(CO)4⁻ + PH3, at -0.50 eV. It's the lowest in the other methods too."]}, "structures": [{"species": "Ru(CO)4(PH3)", "spin": "singlet", "in_ωB97X-D3(BJ)": {"parts": [{"part": "Ru", "count": 1, "Hirshfeld_charge_e": 0.11}, {"part": "CO", "count": 2, "distances_Å": {"Ru–C": 1.936}, "Hirshfeld_charge_e": -0.1}, {"part": "CO", "count": 2, "distances_Å": {"Ru–C": 1.938}, "Hirshfeld_charge_e": -0.02}, {"part": "PH3", "count": 1, "distances_Å": {"Ru–P": 2.31}, "Hirshfeld_charge_e": 0.12}], "angles_degrees": {"C–Ru–C": [90, 126, 179], "C–Ru–P": [89, 90, 116, 118]}, "zero_point_energy_eV": 1.682, "atoms_Å": "Ru 0.000 0.000 0.000; C 1.282 0.950 -1.095; O 2.018 1.511 -1.769; C -1.742 -0.615 -0.564; O -2.768 -0.968 -0.931; C -0.769 1.686 0.569; O -1.218 2.671 0.929; C 0.778 -1.691 -0.542; O 1.238 -2.692 -0.837; P 0.560 -0.461 2.193; H 1.805 -0.084 2.743; H -0.247 0.055 3.228; H 0.581 -1.802 2.629"}}, {"species": "Ru(CO)4(PH3)⁺", "spin": "doublet", "⟨S²⟩_in_ωB97M-V": 0.75, "starts_relaxed": {"by the learned potential": 22, "by DFT": 3}, "in_ωB97X-D3(BJ)": {"parts": [{"part": "Ru", "count": 1, "Hirshfeld_charge_e": 0.24, "Hirshfeld_spin": 0.6}, {"part": "CO", "count": 4, "distances_Å": {"Ru–C": 1.982}, "Hirshfeld_charge_e": 0.11, "Hirshfeld_spin": 0.08}, {"part": "PH3", "count": 1, "distances_Å": {"Ru–P": 2.334}, "Hirshfeld_charge_e": 0.32, "Hirshfeld_spin": 0.09}], "angles_degrees": {"C–Ru–C": [90, 171], "C–Ru–P": [94, 95]}, "zero_point_energy_eV": 1.696, "atoms_Å": "Ru 0.000 0.000 0.000; C 1.693 0.939 -0.424; O 2.666 1.469 -0.636; C -1.768 -0.882 0.142; O -2.770 -1.391 0.247; C -0.849 1.740 0.424; O -1.328 2.726 0.691; C 0.768 -1.682 -0.713; O 1.209 -2.647 -1.097; P 0.592 -0.461 2.210; H 1.906 -0.159 2.610; H -0.139 0.184 3.223; H 0.496 -1.797 2.636"}}, {"species": "Ru(CO)4(PH3)⁻", "spin": "doublet", "⟨S²⟩_in_ωB97M-V": 0.76, "starts_relaxed": {"by the learned potential": 18, "by DFT": 8}, "in_ωB97X-D3(BJ)": {"parts": [{"part": "Ru", "count": 1, "Hirshfeld_charge_e": 0.07, "Hirshfeld_spin": 0.29}, {"part": "CO", "count": 2, "distances_Å": {"Ru–C": 1.888}, "Hirshfeld_charge_e": -0.26, "Hirshfeld_spin": 0.1}, {"part": "CO", "count": 2, "distances_Å": {"Ru–C": 1.917}, "Hirshfeld_charge_e": -0.25, "Hirshfeld_spin": 0.22}, {"part": "PH3", "count": 1, "distances_Å": {"Ru–P": 4.179}, "Hirshfeld_charge_e": -0.06, "Hirshfeld_spin": 0.08}], "angles_degrees": {"C–Ru–C": [98, 120, 148], "C–Ru–P": [70, 79, 115, 125]}, "zero_point_energy_eV": 1.534, "atoms_Å": "Ru 0.000 0.000 0.000; C 1.251 1.054 -0.942; O 1.936 1.706 -1.617; C -1.644 -0.457 -0.805; O -2.618 -0.674 -1.400; C -0.660 1.359 1.180; O -1.057 2.179 1.899; C 0.864 -1.698 -0.214; O 1.387 -2.725 -0.355; P 1.061 -0.871 3.948; H 0.812 -0.745 2.549; H -0.225 -0.403 4.326; H 1.667 0.408 4.066"}}], "notes_on_the_results": {"doubts": ["ωB97M-V lies 0.43 eV outside the other functionals' range for e⁻ + Ru(CO)4(PH3) → Ru(CO)3(PH3)⁺ + CO + 2 e⁻ (and over 0.3 eV for 1 more threshold), so the main value is unsure. In smaller compounds of transition metals where it did so, CCSD(T) usually lay towards the others."]}, "run_times": ["ωB97X-D3(BJ) relaxations of a neutral species, with its vibrations, and its single points in four functionals and with spin–orbit coupling, and its ions at that structure, its Hartree–Fock orbitals and its dipole in small fields, in PySCF, 3 runs (9 to 13 atoms): 1,227 to 1,412 s each on 8 vCPUs (AMD EPYC).", "search over the ions' shapes, conformers and spins, with the learned potential OrbMol-v2, 4 runs (4 to 13 atoms): 14 to 48 s each on 4 vCPUs (AMD EPYC, Intel Xeon).", "ωB97X-D3(BJ) relaxations of a cation, with its vibrations, and its single points in four functionals and with spin–orbit coupling, in PySCF, 3 runs (9 to 13 atoms): 1,424 to 1,551 s each on 8 vCPUs (AMD EPYC, Intel Xeon).", "ωB97X-D3(BJ) relaxations of an anion, with its vibrations, and its single points in four functionals and with spin–orbit coupling, in PySCF, 3 runs (9 to 13 atoms): 1,160 to 2,192 s each on 8 vCPUs (AMD EPYC, Intel Xeon).", "ωB97X-D3(BJ) relaxations of an anion, with its vibrations, and its single points in four functionals and with spin–orbit coupling, in PySCF (13 atoms): 1,890 s on 16 vCPUs (AMD EPYC).", "ωB97X-D3(BJ) relaxations of a neutral species, with its vibrations, and its single points in four functionals and with spin–orbit coupling, and its ions at that structure, its Hartree–Fock orbitals and its dipole in small fields, in PySCF, 2 runs (2 to 4 atoms): 21 to 26 s each on 4 vCPUs (AMD EPYC).", "ωB97X-D3(BJ) relaxations of a cation, with its vibrations, and its single points in four functionals and with spin–orbit coupling, in PySCF, 2 runs (2 to 4 atoms): 25 to 26 s each on 4 vCPUs (AMD EPYC).", "ωB97X-D3(BJ) relaxations of an anion, in PySCF, 2 runs (2 to 4 atoms): 14 to 18 s each on 4 vCPUs (AMD EPYC)."]}